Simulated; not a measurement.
{"formula": "VCoRhZn", "space_group": "P4mm", "property": "plasma frequency and Fermi velocity", "method": {"name": "r²SCAN", "program": "The DFT code and BoltzTraP2 26.3.1", "known_error": "In our tests on 28 metals, its plasma frequencies missed the measured ones by 13% in the median and were mostly too high, most of all in the magnets Fe and FeSn, at 1.7 and 2.6 times the measured."}, "notes": ["BoltzTraP2 interpolated the bands from 828 irreducible k-points. The sums over the Fermi surface are at 300 K, without spin–orbit coupling. The plasma frequency is Drude's, unscreened. All electrons are taken to have one mean free path λ, which isn't calculated. Correlations that make electrons heavier are left out.", "These are the figures of the magnetic order that is given, and can change much with that order.", "The remaining notes are on the crystal's structure and ground state.", "r²SCAN puts the magnetic metals Cr, Fe and Co too low in energy beside many of their compounds, so one that has been made can seem unstable, most of all where that element is among its competing phases.", "r²SCAN can give a metal moments that are too large, or that the real one lacks, and can choose the wrong order."], "caution": "The crystal's structure or ground state is in some doubt; see the notes after the results.", "structure": {"cell": {"a": 2.935, "c": 5.902}, "sites": [["V", "1a", 0, 0, 0], ["Co", "1b", 0.5, 0.5, 0.2307], ["Rh", "1b", 0.5, 0.5, 0.7516], ["Zn", "1a", 0, 0, 0.4745]], "relaxed_in": "r²SCAN", "starting_structure": "a calculated one from the Alexandria database"}, "values": {"plasma_frequency_eV": 2.64, "rms_fermi_velocity_1e5_m_per_s": 2.44, "resistivity_times_mean_free_path_1e-16_ohm_m2": 18.8, "lowest_plasma_frequency_eV": 2.55, "highest_plasma_frequency_eV": 2.81, "resistivity_times_mean_free_path_along_best_axis_1e-16_ohm_m2": 16.8, "resistivity_times_mean_free_path_along_worst_axis_1e-16_ohm_m2": 20.0}, "ground_state": {"method": "r²SCAN", "program": "dft", "energy_above_hull_meV_per_atom": 37, "magnetic_order": "antiferromagnetic"}, "notes_on_the_results": {"notes": ["The plasma frequency is 2.55 eV in the ab plane and 2.81 along c, with a root mean square of 2.64. On their own k-mesh, these sums have 0.57 states per eV and atom at the Fermi level.", "The resistivity times λ is 20.0 × 10⁻¹⁶ Ω m² in the ab plane and 16.8 along c, with a harmonic mean of 18.8.", "The remaining notes are on the crystal's structure and ground state.", "In its magnetic order, a distortion strains the crystal by up to 0.3%, which is averaged out in the structure that is given."]}, "run_times": {"this_property": ["r²SCAN single point with band energies, 6 runs (8 atoms, 882 k-points, spin-polarised): from 29 s (bands at 328 k-points) to 42 s (bands at 320 k-points) on 16 vCPUs (AMD EPYC), summing to 3.4 min.", "BoltzTraP2, band interpolation and Boltzmann transport, 3 runs (8 atoms): from 5 s (12 bands, 328 irreducible k-points) to 7 s (14 bands, 828 irreducible k-points) on 4 vCPUs (AMD EPYC), summing to 18 s.", "Together these used 55 vCPU-minutes."]}}